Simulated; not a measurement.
{"material": "amorphous Sn₅₇Zn₂₅In₁₈ oxide", "family": "amorphous oxide semiconductors", "design": {"base": "Sn", "second": "In", "second_percent": 18, "third": "Zn", "third_percent": 25, "fourth": null, "fourth_percent": 0}, "nominal_atomic_percent": {"In": 6.77, "O": 62.41, "Sn": 21.43, "Zn": 9.4}, "method": "One cell of this glass, which learned potentials quenched from the melt and DFT then relaxed. One cell's values scatter about the glass's. Springs kept the hot anions from pairing. So fast a quench leaves more disorder than a real glass has, and the composition may really crystallise or unmix. VASP then calculated the cells in r²SCAN+rVV10 at one k-point, without spin. A cell counts as relaxed if no force is over 0.15 eV/Å. A learned potential proposes how the ions follow a strain or a field, and directions in which it slides are pinned. That can leave one cell's modulus a fifth too high. The moduli are Voigt's averages, an upper bound. Neighbours are counted within 1.32 times the cation's usual distance to its three nearest anions, and their means are over the cations. The mean bond length averages each kind of bond's median. The formation energy is from the elements' crystals and molecules, whose runs had their own cutoff and k-meshes, with no correction. The electrons' responses are plain r²SCAN's. ε∞ is from our DFT code, by perturbation theory on a 3×3×3 mesh, with the cells as VASP had relaxed them. The ions' part of κ is VASP's, with Born charges from a finite field at one k-point. The spectrum is VASP's, of independent electrons on a 3×3×3 mesh, with the empty bands raised by HSE06's shift. Tauc's line is fitted where α is 30,000 to 200,000 per cm, and no gap is given where it ends well below the cells' lowest transitions. The index is at 633 nm, from our DFT code's ε∞, with that spectrum's dispersion.", "check_against_measurements": {"summary": "Against measurements on dense films and bulk glasses of oxides and oxynitrides, this method's mean error, and its root-mean-square error in a change, were: density 1% low and 5% (45 cases); Young's modulus 18% low and 21% (29 cases); index 1% high and 3% (34 cases); dielectric constant κ 3% low and 37% (76 cases); Tauc gap 13% low and 23% (31 cases, and 1 with no value). Over amorphous materials of all sorts, they were 1% high and 2% for 50 bond lengths, and 1% high and 13% for 53 coordination numbers. No formation energy or thermal conductivity was compared. Those cases had ε∞ from VASP's finite field at one k-point, so the index and κ with our DFT code's ε∞ haven't been compared with measurements.", "properties": {"density": {"bar": "met", "least_change_taken_as_resolved": "12%"}, "Young's modulus": {"bar": "missed, with an error in a change of 21% (23% among films), against a bar of 11% and 64% for predicting no change", "least_change_taken_as_resolved": "26%"}, "refractive index": {"bar": "missed, with an error in a change of 4.1% among films, against a bar of 3.5% and 19% for predicting no change", "least_change_taken_as_resolved": "7%"}, "dielectric constant κ": {"bar": "missed, with an error in a change of 37% (45% among films), against a bar of 15% and 90% for predicting no change", "least_change_taken_as_resolved": "57%"}, "mean bond length": {"bar": "missed, with an error in a change of 2.7% among films, against a bar of 2% and 22% for predicting no change", "least_change_taken_as_resolved": "4%"}, "mean coordination number": {"bar": "missed, with an error in a change of 13% (15% among films), against a bar of 10% and 69% for predicting no change", "least_change_taken_as_resolved": "17%"}}}, "atoms_in_the_cell": {"In": 6, "O": 63, "Sn": 22, "Zn": 10}, "density_g_per_cm3": 6.431, "youngs_modulus_gpa": 128.717, "mean_coordination": 5.447, "mean_bond_length_angstrom": 2.068, "formation_energy_ev_per_atom": -1.75, "static_dielectric_constant": 15.397, "refractive_index": 2.118, "bulk_modulus_gpa": 121.916, "shear_modulus_gpa": 48.608, "electronic_dielectric_constant": 4.261, "hse06_gap_between_levels_at_gamma_ev": 2.336, "failures": [], "structure_from_the_learned_potential": {"cubic_cell_side_angstrom": 10.877, "positions_angstrom": {"In": [[4.16, 5.448, 1.856], [9.385, 3.706, 5.63], [4.822, 8.022, 8.437], [8.116, 8.705, 5.083], [2.308, 1.18, 8.738], [6.0, 2.446, 0.167]], "O": [[4.457, 6.44, 3.763], [3.116, 2.567, 5.128], [5.365, 3.74, 1.788], [10.494, 5.122, 3.799], [8.637, 2.095, 4.174], [2.188, 5.356, 4.993], [9.046, 3.472, 10.107], [1.112, 7.898, 3.368], [5.204, 6.155, 9.143], [7.332, 7.518, 3.339], [7.611, 1.623, 1.369], [8.948, 10.672, 5.502], [0.355, 10.23, 2.195], [4.535, 1.372, 1.2], [0.614, 10.42, 8.223], [10.756, 1.883, 2.305], [2.421, 4.952, 7.904], [1.053, 7.621, 6.497], [0.23, 4.318, 1.215], [0.458, 8.528, 0.062], [9.577, 7.317, 4.636], [8.19, 4.953, 7.525], [3.709, 9.411, 4.206], [5.508, 0.745, 5.587], [5.695, 9.784, 2.111], [2.944, 9.084, 1.638], [8.653, 10.064, 2.929], [8.03, 6.059, 10.166], [5.552, 2.82, 4.083], [7.671, 1.324, 9.35], [8.869, 9.965, 8.133], [2.541, 10.868, 10.51], [4.153, 8.709, 10.284], [0.754, 10.741, 4.743], [6.027, 10.799, 10.662], [6.174, 3.596, 9.368], [1.275, 2.131, 7.238], [8.251, 4.544, 1.917], [0.301, 5.368, 9.793], [7.84, 4.767, 4.618], [10.474, 0.462, 10.618], [2.42, 6.169, 0.809], [5.547, 9.978, 7.848], [1.524, 2.39, 10.465], [8.43, 9.643, 10.764], [2.153, 7.689, 8.865], [3.982, 2.533, 7.904], [6.117, 9.111, 4.86], [5.336, 7.08, 1.376], [3.983, 7.976, 6.571], [9.405, 2.328, 7.206], [6.896, 2.713, 6.635], [7.335, 7.309, 6.581], [4.949, 4.763, 6.528], [0.457, 2.889, 4.878], [2.6, 3.78, 2.375], [6.861, 8.171, 9.241], [2.495, 0.891, 2.648], [2.965, 10.676, 6.885], [10.025, 7.578, 8.586], [3.689, 4.133, 10.477], [0.038, 5.11, 6.585], [9.588, 6.79, 1.577]], "Sn": [[1.154, 0.873, 0.946], [2.369, 7.975, 10.854], [0.679, 3.611, 3.024], [10.227, 9.542, 9.608], [7.446, 10.481, 1.41], [4.009, 2.384, 2.869], [7.923, 3.108, 8.392], [1.761, 4.368, 10.783], [4.411, 4.424, 8.624], [5.409, 8.099, 3.214], [1.975, 9.743, 3.361], [4.651, 9.878, 5.984], [8.651, 6.054, 3.228], [4.965, 2.629, 6.063], [9.445, 5.128, 0.321], [9.942, 0.534, 3.725], [0.787, 6.369, 8.105], [1.72, 3.84, 6.294], [7.131, 10.234, 9.067], [0.58, 6.641, 4.845], [4.268, 10.313, 0.659], [8.169, 6.86, 8.329]], "Zn": [[10.589, 8.353, 1.907], [6.779, 5.439, 6.101], [9.975, 0.469, 7.186], [9.078, 1.716, 10.826], [1.865, 9.128, 7.348], [6.357, 6.816, 10.731], [1.906, 1.045, 5.706], [7.451, 1.135, 5.509], [7.241, 3.245, 3.049], [3.838, 6.293, 5.58]]}}, "structure_relaxed_by_dft": {"cubic_cell_side_angstrom": 10.862, "positions_angstrom": {"In": [[4.142, 5.455, 1.922], [9.364, 3.695, 5.618], [4.819, 8.017, 8.417], [8.115, 8.701, 5.098], [2.301, 1.172, 8.719], [5.951, 2.501, 0.203]], "O": [[4.467, 6.444, 3.797], [3.115, 2.562, 5.106], [5.339, 3.768, 1.807], [10.466, 5.102, 3.799], [8.631, 2.097, 4.174], [2.187, 5.345, 4.974], [9.041, 3.477, 10.081], [1.127, 7.876, 3.366], [5.186, 6.141, 9.123], [7.326, 7.516, 3.326], [7.591, 1.647, 1.362], [8.945, 10.656, 5.498], [0.342, 10.211, 2.2], [4.547, 1.366, 1.258], [0.628, 10.401, 8.217], [10.724, 1.877, 2.292], [2.426, 4.941, 7.885], [1.036, 7.612, 6.485], [0.231, 4.315, 1.211], [0.476, 8.527, 0.057], [9.564, 7.307, 4.63], [8.17, 4.941, 7.512], [3.715, 9.403, 4.19], [5.489, 0.747, 5.529], [5.698, 9.778, 2.1], [2.94, 9.081, 1.636], [8.618, 10.076, 2.93], [7.998, 6.049, 10.162], [5.548, 2.841, 4.087], [7.727, 1.298, 9.304], [8.858, 9.923, 8.099], [2.56, 0.014, 10.503], [4.155, 8.711, 10.261], [0.75, 10.711, 4.742], [6.008, 10.821, 10.622], [6.166, 3.563, 9.343], [1.273, 2.136, 7.231], [8.241, 4.529, 1.907], [0.312, 5.356, 9.778], [7.82, 4.759, 4.608], [10.458, 0.444, 10.61], [2.445, 6.144, 0.796], [5.549, 9.978, 7.814], [1.5, 2.383, 10.451], [8.411, 9.617, 10.745], [2.159, 7.665, 8.852], [3.98, 2.513, 7.881], [6.118, 9.1, 4.866], [5.3, 7.089, 1.386], [3.945, 7.984, 6.567], [9.415, 2.333, 7.193], [6.895, 2.676, 6.633], [7.318, 7.303, 6.577], [4.942, 4.753, 6.516], [0.46, 2.861, 4.866], [2.586, 3.769, 2.382], [6.844, 8.163, 9.229], [2.474, 0.894, 2.657], [2.965, 10.677, 6.869], [10.009, 7.551, 8.589], [3.687, 4.061, 10.441], [0.037, 5.1, 6.573], [9.583, 6.775, 1.574]], "Sn": [[1.149, 0.867, 0.946], [2.382, 7.957, 10.839], [0.663, 3.596, 3.014], [10.213, 9.522, 9.587], [7.438, 10.488, 1.396], [3.989, 2.379, 2.91], [7.926, 3.092, 8.378], [1.767, 4.352, 10.77], [4.406, 4.405, 8.603], [5.408, 8.104, 3.219], [1.971, 9.729, 3.359], [4.643, 9.876, 5.968], [8.63, 6.045, 3.219], [4.968, 2.623, 6.057], [9.43, 5.123, 0.319], [9.93, 0.534, 3.725], [0.787, 6.356, 8.092], [1.714, 3.834, 6.278], [7.124, 10.226, 9.042], [0.576, 6.625, 4.833], [4.272, 10.307, 0.66], [8.149, 6.843, 8.325]], "Zn": [[10.578, 8.338, 1.896], [6.763, 5.442, 6.081], [9.967, 0.476, 7.185], [9.083, 1.727, 10.81], [1.884, 9.11, 7.316], [6.318, 6.816, 10.721], [1.891, 1.043, 5.694], [7.434, 1.111, 5.489], [7.24, 3.236, 3.052], [3.822, 6.288, 5.6]]}}, "run_times": ["r²SCAN response to a field in our DFT code, 4 runs (96 to 101 atoms): 30 to 41 s each on one H100."]}